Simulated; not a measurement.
{"formula": "LaFeIn2", "space_group": "Cmcm", "property": "magnetocrystalline anisotropy and orbital moments", "method": {"name": "r²SCAN with spin–orbit coupling, in the projected form, by second variation, summed by tetrahedra", "program": "dft", "known_error": "On 20 ferromagnetic metals in our tests, given their measured structures and orders, it had the measured easy direction for 16 and the anisotropy constant within a factor of two for 10, but another order can reverse its sign. r²SCAN has no unique form for spins that can tilt. On 60 random magnets with small cells, in the DFT code but with smearing, older PAW data and coarser k-meshes, the spin–orbit part in its multicollinear form, which we trust less, differed from the projected form's by a median of 21%, and had the other sign for 6. In the projected form, second variation came within 10% of self-consistent runs for 56 of the 58 of those that had both."}, "notes": ["These values belong to the calculated collinear order, which may well not be the real one, and another order would have others.", "The anisotropy is for 0 K, and includes the dipolar energy. We haven't tested the orbital moments against measurements.", "The remaining notes are on the crystal's structure and ground state.", "r²SCAN puts the magnetic metals Cr, Fe and Co too low in energy beside many of their compounds, so one that has been made can seem unstable, most of all where that element is among its competing phases.", "r²SCAN can give a metal moments that are too large, or that the real one lacks, and can choose the wrong order."], "structure": {"cell": {"a": 4.434, "b": 11.384, "c": 7.614}, "sites": [["La", "4c", 0, 0.0655, 0.25], ["Fe", "4c", 0, 0.79, 0.25], ["In", "8f", 0, 0.352, 0.0524]], "relaxed_in": "r²SCAN", "starting_structure": "a guess, made by putting other elements into a known structure and scaling its cell"}, "values": {"anisotropy_constant_MJ_per_m3": 0.7, "anisotropy_energy_meV_per_magnetic_atom": 0.42, "easy_axis": "b", "hard_axis": "a", "direction_is_clear_of_the_k_point_error": true, "orbital_moments_μB": {"spins along b": {"La": -0.019, "Fe": 0.083}, "spins along c": {"La": 0.0, "Fe": 0.069}}}, "ground_state": {"method": "r²SCAN", "program": "dft", "energy_above_hull_meV_per_atom": 241, "magnetic_order": "antiferromagnetic"}, "notes_on_the_results": {"notes": ["In the calculated order, spins are parallel out to 4.50 Å, and opposed in all of the Fe–Fe pairs at 6.11 Å and in all at 7.55 Å. The real crystal's pattern can be another.", "Spin–orbit coupling is added to the collinear state by second variation. In r²SCAN the spin moments within atomic spheres are Fe ±2.87 μB.", "The easiest direction is b. Spins along c cost 0.42 meV per magnetic atom more, and along a, the hardest, 0.73. The barrier between the first two is K = 0.70 MJ/m³, to within about 0.03 from the k-points and how they are summed.", "In meV per magnetic atom, the energy along c less that along b is made of +0.48 from spin–orbit coupling in second variation with smearing, −0.02 from removing the smearing and −0.03 from the dipolar fields between the atoms (without a sample's shape). Half the change in each element's spin–orbit energy is La +0.16, Fe +0.43, In −0.11. That splits what two elements cause together equally between them, and would add up to the first part if second order were exact.", "Orbital moments are means over a site's atoms, projected on orthogonalised (Löwdin) atomic orbitals, in second variation, and positive where parallel to the atom's spin.", "The dipolar part is summed over the spin density of the run without spin–orbit coupling. It leaves out each atom's field on itself, taking an atom to be all the points that lie nearest to it. With touching spheres as the atoms, it would be −0.04 meV per magnetic atom, in place of −0.03.", "In its projected form, r²SCAN sees the spin density only along the direction that is being tested, so a tilt of the spins away from that direction has no exchange field.", "The finest k-mesh has 1,296 points. The directions' energies are summed on it by tetrahedra, which have no smearing but converge more slowly with the k-mesh. The density, the spin and orbital moments and the elements' shares have a Gaussian smearing of 0.1 eV. The PAW data and the cutoff, of 561 eV, are the defaults of the DFT code."]}, "run_times": {"this_property": ["r²SCAN single point (16 atoms, 162 k-points, spin-polarised): 72 s on 8 vCPUs (Intel Xeon).", "NumPy and SciPy, dipolar sum over the spin density: 17 s on 8 vCPUs (Intel Xeon).", "r²SCAN single point with force-theorem magnetic anisotropy, continued from the converged state (16 atoms, 162 k-points, 1,296-point k-mesh for the non-self-consistent bands, spin-polarised): 11 min on 8 vCPUs (Intel Xeon).", "Together these used 1.7 vCPU-hours."]}}